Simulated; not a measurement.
{"series": "Exchange of hydroxide, oxide or water for C₂H₄O₂, to give B(III) with n × acetate, at a net charge of 0", "what_changes": "the number of ligands, n", "about": "These values are gathered from the members' own records, and the series may have further members that aren't given here. A pair of members is compared in the methods that have both. The methods disagree on it if two put it in opposite orders, each by more than any stated margin, and it's otherwise too close to tell if one is within that margin. Signs are counted likewise. A percentage is null where the mean size is within the margin. Agreement between methods doesn't show that they're right.", "quantities": [{"quantity": "log₁₀ K of exchange, with 12 outer waters", "methods_and_checks": ["Single points in def2-TZVPD and SMD water, with any CCSD(T) in a local approximation (DLPNO) and near its basis limit, on B3LYP-D4's structures and vibrations of the lowest forms that a learned potential proposed, at 25 °C. Any CCSD(T) has ωB97M-V's outer waters. All methods share their arrangements, which scatter by about 6 kJ/mol a solute, so small differences between members may be chance. We found too few measured constants of this sort to check it. As a rough guide, this is the check of our binding constants. Against 553 binding constants that were measured, or follow from measured constants, ωB97M-V's values with 12 outer waters were 2.5 powers of ten off on average (50% of their mean size), with a mean error of +1.8."], "members": [{"member": "n = 1", "note": "[B(OH)₃] + C₂H₄O₂ ⇌ [B(C₂H₃O₂)(OH)₂] + H₂O.", "ωB97M-V": -4.9, "PBE0-D3(BJ)": -6.7, "r²SCAN-D4": -6.2, "CCSD(T)": -4.6}, {"member": "n = 2", "note": "[B(C₂H₃O₂)(OH)₂] + C₂H₄O₂ ⇌ [B(C₂H₃O₂)₂(OH)(H₂O)].", "ωB97M-V": 0.7, "PBE0-D3(BJ)": 0.5, "r²SCAN-D4": 0.4, "CCSD(T)": 0.0}], "agreement": {"margin": 0.5, "all methods": {"on_each_member's_sign": {"agree": 1, "disagree": 0, "too_close_to_tell": 1}, "on_each_pair's_order": {"agree": 1, "disagree": 0}}, "PBE0-D3(BJ) against ωB97M-V": {"on_each_member's_sign": {"agree": 1, "disagree": 0, "too_close_to_tell": 1}, "on_each_pair's_order": {"agree": 1, "disagree": 0}, "mean_difference": -1.0, "mean_absolute_difference_as_percent_of_the_mean_size": 35.7, "mean_absolute_difference_in_changes_between_members_as_percent_of_their_mean_size": 28.6}, "r²SCAN-D4 against ωB97M-V": {"on_each_member's_sign": {"agree": 1, "disagree": 0, "too_close_to_tell": 1}, "on_each_pair's_order": {"agree": 1, "disagree": 0}, "mean_difference": -0.8, "mean_absolute_difference_as_percent_of_the_mean_size": 28.6, "mean_absolute_difference_in_changes_between_members_as_percent_of_their_mean_size": 17.9}, "CCSD(T) against ωB97M-V": {"on_each_member's_sign": {"agree": 1, "disagree": 0, "too_close_to_tell": 1}, "on_each_pair's_order": {"agree": 1, "disagree": 0}, "mean_difference": -0.2, "mean_absolute_difference_as_percent_of_the_mean_size": 17.9, "mean_absolute_difference_in_changes_between_members_as_percent_of_their_mean_size": 17.9}}}, {"quantity": "log₁₀ K of exchange, with no outer waters", "methods_and_checks": ["Single points in def2-TZVPD and SMD water, with any CCSD(T) in a local approximation (DLPNO) and near its basis limit, on B3LYP-D4's structures and vibrations of the lowest forms that a learned potential proposed, at 25 °C. Each species' form was chosen by ωB97M-V, allowing for outer waters, and so needn't be its lowest without them, or in another method. We found too few measured constants of this sort to check it. As a rough guide, this is the check of our binding constants. Against 553 binding constants that were measured, or follow from measured constants, ωB97M-V's values with no outer waters were 9.3 powers of ten off on average (185% of their mean size), with a mean error of +9.3."], "members": [{"member": "n = 1", "note": "[B(OH)₃] + C₂H₄O₂ ⇌ [B(C₂H₃O₂)(OH)₂] + H₂O.", "ωB97M-V": -5.2, "PBE0-D3(BJ)": -5.3, "r²SCAN-D4": -5.2, "LC-ωPBE-D3(BJ)": -5.5, "CCSD(T)": -4.9}, {"member": "n = 2", "note": "[B(C₂H₃O₂)(OH)₂] + C₂H₄O₂ ⇌ [B(C₂H₃O₂)₂(OH)(H₂O)].", "ωB97M-V": -7.0, "PBE0-D3(BJ)": -7.1, "r²SCAN-D4": -6.5, "LC-ωPBE-D3(BJ)": -6.8, "CCSD(T)": -7.7}], "agreement": {"margin": 0.5, "all methods": {"on_each_member's_sign": {"agree": 2, "disagree": 0}, "on_each_pair's_order": {"agree": 1, "disagree": 0}}, "PBE0-D3(BJ) against ωB97M-V": {"on_each_member's_sign": {"agree": 2, "disagree": 0}, "on_each_pair's_order": {"agree": 1, "disagree": 0}, "mean_difference": -0.1, "mean_absolute_difference_as_percent_of_the_mean_size": 1.6, "mean_absolute_difference_in_changes_between_members_as_percent_of_their_mean_size": 0.0}, "r²SCAN-D4 against ωB97M-V": {"on_each_member's_sign": {"agree": 2, "disagree": 0}, "on_each_pair's_order": {"agree": 1, "disagree": 0}, "mean_difference": 0.25, "mean_absolute_difference_as_percent_of_the_mean_size": 4.1, "mean_absolute_difference_in_changes_between_members_as_percent_of_their_mean_size": 27.8}, "LC-ωPBE-D3(BJ) against ωB97M-V": {"on_each_member's_sign": {"agree": 2, "disagree": 0}, "on_each_pair's_order": {"agree": 1, "disagree": 0}, "mean_difference": -0.05, "mean_absolute_difference_as_percent_of_the_mean_size": 4.1, "mean_absolute_difference_in_changes_between_members_as_percent_of_their_mean_size": 27.8}, "CCSD(T) against ωB97M-V": {"on_each_member's_sign": {"agree": 2, "disagree": 0}, "on_each_pair's_order": {"agree": 1, "disagree": 0}, "mean_difference": -0.2, "mean_absolute_difference_as_percent_of_the_mean_size": 8.2, "mean_absolute_difference_in_changes_between_members_as_percent_of_their_mean_size": 55.6}}}, {"quantity": "the product's shortest bond from the centre to that ligand, in Å", "methods_and_checks": ["B3LYP-D4 in C-PCM water, with no outer waters. Each species' form was chosen by ωB97M-V, allowing for outer waters, and so needn't be its lowest without them, or in another method."], "members": [{"member": "n = 1", "note": "In [B(C₂H₃O₂)(OH)₂].", "B3LYP-D4": 1.412}, {"member": "n = 2", "note": "In [B(C₂H₃O₂)₂(OH)(H₂O)].", "B3LYP-D4": 1.473}]}]}